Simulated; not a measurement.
{"formula": "TlBiP2S6", "space_group": "P2_1", "property": "band gap under pressure", "method": {"name": "r²SCAN, from cells of slightly less and more volume with the shape and atoms relaxed, at 0 K", "program": "dft", "known_error": "In our tests of r²SCAN on nine mostly stiff crystals without moments, the gap's dE/d ln V was on average 1.0 eV from the measured one and its dE/dP 7 meV per GPa, though a soft crystal's error per GPa can be many times that."}, "notes": ["The slopes leave out spin–orbit coupling, which can change them.", "The remaining notes are on the crystal's structure and ground state.", "Without spin–orbit coupling, the gap in r²SCAN of a compound of Pb, Bi or Po can be far wider than the real one, as it is in PbTe and Bi₂Te₃.", "With spin–orbit coupling a gap in r²SCAN is usually too narrow, so it needn't be nearer the real one than the gap without."], "values": {"gap_slope_with_pressure_meV_per_GPa": -152, "gap_slope_with_log_volume_eV": 2.64, "least_direct_gap_slope_with_log_volume_eV": 3.13, "hydrostatic_bulk_modulus_GPa": 17.3}, "structure": {"cell": {"a": 6.684, "b": 7.519, "c": 9.936, "beta": 91.58}, "sites": [["Tl", "2a", 0.1944, 0, 0.0021], ["Bi", "2a", 0.2924, 0.2601, 0.4838], ["P", "2a", 0.1895, 0.7151, 0.3272], ["P", "2a", 0.3004, 0.4904, 0.2006], ["S", "2a", 0.071, 0.3017, 0.7521], ["S", "2a", 0.0903, 0.3001, 0.2304], ["S", "2a", 0.1546, 0.601, 0.5143], ["S", "2a", 0.3309, 0.5732, 0.0143], ["S", "2a", 0.411, 0.9034, 0.328], ["S", "2a", 0.4473, 0.9111, 0.692]], "relaxed_in": "r²SCAN", "starting_structure": "a measured one from the Crystallography Open Database"}, "ground_state": {"method": "r²SCAN", "program": "dft", "energy_above_hull_meV_per_atom": 0, "band_gap_eV": 2.24, "band_gap_with_spin_orbit_eV": 1.51, "magnetic_order": "none"}, "notes_on_the_results": {"notes": ["With 2% less and more volume (steps of 0.02 in ln V), and the shape and atoms relaxed, the pressure changes by +0.38 and −0.32 GPa, which is a bulk modulus of 17.3 GPa. Each 1% of volume changes a by 0.24%, b by 0.57% and c by 0.20%, and the angles too.", "The r²SCAN gap changes by −54 meV when squeezed and by +52 meV when stretched, so dE/d ln V is 2.64 eV and dE/dP is −152.3 meV per GPa.", "The least direct gap changes by −65 meV when squeezed and by +61 meV when stretched, so its dE/d ln V is 3.13 eV and its dE/dP is −180.7 meV per GPa."]}, "run_times": {"this_property": ["r²SCAN relaxation in a fixed cell, 9 runs (20 atoms, 80 k-points): from 20 s (1 step) to 86 s (8 steps) on 16 vCPUs (AMD EPYC), summing to 8.4 min.", "r²SCAN single point with band energies, 3 runs (20 atoms, 24 k-points): from 15 s (bands at 32 k-points) to 18 s (bands at 45 k-points) on 16 vCPUs (AMD EPYC), summing to 49 s.", "Together these used 2.5 vCPU-hours."]}}